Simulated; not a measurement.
{"step": "AlCl3* + CoCl2* → AlCl4* + CoCl*", "face": "CoAl(110)", "about": "Part of a network of reactions for the thermal atomic layer deposition of CoAl on itself. The slab was cut from the crystal at rev-vdW-DF2's lattice (a = 2.839 Å), and is 6.2 Å thick, with its lowest 50% of atoms held and Al and Co outermost. It's the face that NiAl and RhAl have lowest in rev-vdW-DF2, and its surface energy is 5% above that of CoAl's own lowest, (210), at the middle of the film's range of chemical potentials. In rev-vdW-DF2's tests of this slab with Cl, CO and an adatom, a finer k-mesh than the energies' moved an energy of adsorption by up to 0.02 eV (0.8%), a wider cell (where the site was the same) by 0.006 eV (0.3%), and more held layers by 0.04 eV (1.9%), where the percentages are of those energies' mean size. The clean slab has no moment in rev-vdW-DF2, but r²SCAN+rVV10 has a magnetic state that is 41 meV an atom lower, which isn't used.", "method": "Plane-wave PAW DFT in our DFT code. rev-vdW-DF2 made the structures and vibrations, from starts that learned potentials proposed, and r²SCAN+rVV10, optB88-vdW and RPBE are single points on those structures. optB88-vdW is close kin to rev-vdW-DF2, so their agreement shows little, and RPBE has no dispersion, so it binds large fragments too weakly. A star marks what is adsorbed. Each fragment is alone in its cell on a clean face, where a film that grows is crowded and rough. Energies are electronic, with no zero-point energy unless they say so. The slab is Al56Co56, with its lowest 56 atoms held, in a cell of 1.60 nm² by 22.5 Å, with a dipole correction. Its k-mesh is 2×2 shifted for structures and 2×2 shifted for energies, which are extrapolated from a Gaussian smearing of 0.2 eV. Each energy had a search for lower electronic states. rev-vdW-DF2's also tested for a magnet, and the other methods have spin only where it found one. Wavenumbers are with the slab held still, so by the reduced mass the stretch of a bond to one of its atoms is too low, by up to about half where that atom is much the lighter. Reactants and products are each at their lowest found, and apart, from runs that aren't among those timed here. For a metal complex that any cycle doses, a whole silane, H2, O2, O3 and N2O, that is only among the forms in which it lands from the gas. Atoms count as bonded within 1.22 times the sum of their covalent radii plus 0.1 Å, and hollows of different stacking aren't told apart.", "search": "The learned potential PET-MAD began 36 scans and 80 guesses with the bonds half made, and refined the lowest. DFT tried 1 of the lowest paths, and a lower one may exist. Moves between sites and conformers are taken to be faster than the step. One calculator jumped between all these structures, which is the likely cause of any warning on its trajectory's energy.", "known_errors": ["Against 15 barriers of small molecules on Ru, Rh, Ir and NiAl, derived from measurements (three are those of functionals that match molecular beams, one of them RPBE), the mean absolute error was 0.41 eV (46% of the mean size) in rev-vdW-DF2, 0.50 (55%) in r²SCAN+rVV10, 0.35 (39%) in optB88-vdW and 0.16 (18%) in RPBE. On average rev-vdW-DF2 put the 7 from the gas 0.56 eV (77%) too low, the 5 splittings on the surface 0.29 eV (31%) too low and the 3 recombinations 0.28 eV (22%) too high. In rev-vdW-DF2, 29 differences between them of over 0.2 eV (0.87 on average) were 58% off, and 86% had the right sign. So rev-vdW-DF2 missed our pass mark (0.2 eV and 25%, with differences under 50% off and 85% right in sign). RPBE met it. Trends between faces are barely tested. No measured case had a halogen, a precursor or a large ligand, or was on Mo or a silicide.", "In all 26 whole reactions that were checked against tabulated enthalpies (of metal halides, carbonyls and RuO₄), all four methods put the way from the gaseous precursor to the film too far uphill, by a mean 1.6 to 1.9 eV a molecule (47% to 57% of the mean size). Their spread doesn't show this error, and how it's shared among the steps is unknown.", "A random 162 steps were searched again on PET-MAD alone, about three times as hard and from another seed. In rev-vdW-DF2 its top was over 0.1 eV lower (about 14% of a typical barrier) in 24, and that much higher in 11. Only 10 of the lower ones were converged saddles that lead to the products, and those were at most 0.5 eV lower.", "As a test of the program alone, VASP made r²SCAN+rVV10 single points on the same structures for 1099 steps of smaller fragments without spin. Its barriers differed from our DFT code's by a mean 0.004 eV (0.6% of their mean size), and by at most 0.03."], "outcome": "On the lowest proposed path DFT couldn't converge this step's saddle, so the barrier is only an estimate, which may be too high or too low. The top is no stationary point: DFT relaxed it with its reacting coordinates held where PET-MAD's path was highest, and with springs on any other bond within the adsorbate that was about to part. ", "reaction_energy_eV": {"rev-vdW-DF2": -0.6, "optB88-vdW": -0.54, "RPBE": -0.69, "signs": "agree"}, "in_rev-vdW-DF2": {"apart": {"AlCl3*": "Al to 2 Al and 1 Co; Cl to 1 Al; Cl to 1 Co", "CoCl2*": "Co to 2 Al and 2 Co; Cl to 1 Co (×2)", "AlCl4*": "Al to 2 Al and 2 Co; Cl to 1 Al and 2 Co (×2)", "CoCl*": "Co to 2 Al and 2 Co"}, "at_the_top": {"bonds_to_the_slab_Å": {"Al1–Co(s)": [2.45], "Al1–Al(s)": [2.83, 3.09], "Cl3–Co(s)": [2.51], "Cl3–Al(s)": [2.52, 2.52], "Cl4–Co(s)": [2.42], "Co5–Al(s)": [2.28, 2.32], "Co5–Co(s)": [2.34, 2.75], "Cl6–Co(s)": [2.33], "Cl7–Co(s)": [2.37]}, "own_bonds_Å": {"Al1–Cl2": 2.12, "Al1–Cl3": 2.53, "Al1–Cl4": 2.3, "Al1–Cl6": 2.4, "Co5–Cl7": 2.2}, "bader_charge_e": -1.73, "bader_charges_e": {"Al1": 2.13, "Cl2": -0.78, "Cl3": -0.78, "Cl4": -0.71, "Co5": -0.36, "Cl6": -0.71, "Cl7": -0.52}, "work_function_eV": {"clean": 5.01, "with_it": 5.35}, "d_band_centre_of_the_bonded_atoms_when_clean_eV": -0.72, "moment_of_the_cell_μB": 3.21, "largest_move_of_a_slab_atom_Å": 0.22, "wavenumbers_cm-1": "32 43 51 61 76 77 103 112 128 134 147 152 156 177 194 204 227 266 297 312 510"}}, "notes": ["Whatever has over nine atoms other than H, or touched its own image, is in a wider cell than the rest. Each energy is taken against its own cell's clean slab."], "doubts": ["Some of these results are doubtful; see the notes after them."], "notes_on_the_results": {"doubts": ["CoCl2* has a moment, but r²SCAN+rVV10 would make the whole slab a magnet. So that method ran without spin, and its energy includes rev-vdW-DF2's change with spin, of -0.02 eV.", "AlCl4* is 0.68 eV higher in rev-vdW-DF2 in the lowest pose found with no bond past the usual limit.", "CoCl* has a moment, but r²SCAN+rVV10 would make the whole slab a magnet. So that method ran without spin, and its energy includes rev-vdW-DF2's change with spin, of -0.49 eV.", "CoCl* had the program's warning on its electronic state: lower energy magnetic state.", "The top has a moment, but r²SCAN+rVV10 would make the whole slab a magnet. So that method ran without spin, and its energy includes rev-vdW-DF2's change with spin, of -0.39 eV.", "The top has a moment in RPBE that differs from rev-vdW-DF2's by over 2 μB, so that energy may include the slab's own magnetism."]}, "run_times": ["a search for a fragment's poses with the learned potential PET-MAD (116 atoms): 1,121 s on 16 vCPUs (Intel Xeon).", "a search for a step's saddles with the learned potential PET-MAD (119 atoms): 3,527 s on 16 vCPUs (Intel Xeon).", "rev-vdW-DF2 search for a saddle and its ends in our DFT code, with the learned potential PET-MAD choosing the steps (119 atoms): 12,480 s on 16 vCPUs (Intel Xeon).", "rev-vdW-DF2 relaxation of a slab in our DFT code (112 atoms): 90 s on 16 vCPUs (AMD EPYC).", "rev-vdW-DF2 single point on a slab in our DFT code, with a search for lower electronic states, 4 runs (112 to 119 atoms): 41 to 1,339 s each on 16 vCPUs (AMD EPYC, Intel Xeon).", "r²SCAN+rVV10 single point on a slab in our DFT code, with a search for lower electronic states, 2 runs (112 to 119 atoms): 166 to 213 s each on 16 vCPUs (AMD EPYC).", "optB88-vdW single point on a slab in our DFT code, with a search for lower electronic states, 2 runs (112 to 119 atoms): 67 to 1,470 s each on 16 vCPUs (AMD EPYC, Intel Xeon).", "RPBE single point on a slab in our DFT code, with a search for lower electronic states, 2 runs (112 to 119 atoms): 95 to 814 s each on 16 vCPUs (AMD EPYC).", "rev-vdW-DF2 force constants of an adsorbate by finite differences in our DFT code, 2 runs (119 atoms): 709 to 2,717 s each on 16 vCPUs (AMD EPYC, Intel Xeon)."]}